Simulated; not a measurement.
{"formula": "BaSr2MgBr8", "space_group": "P2/m", "property": "spin–orbit splittings at the band edges", "method": {"name": "r²SCAN with spin–orbit coupling", "program": "dft", "known_error": "In our tests on 11 semiconductors with no atom heavier than tellurium, r²SCAN's split-off energies were typically 5% under the measured ones (in Carrier and Wei, arXiv:cond-mat/0403409), while its gaps are usually too narrow, and its spin splittings have had only one test against measurement (Sakano et al., arXiv:1205.3005)."}, "notes": ["The bands, and so the gap, were made self-consistent with spin–orbit coupling, with no atom moved.", "The crystal has an inversion, which with time reversal keeps every level twofold, so no band's spins are split.", "The remaining notes are on the crystal's structure and ground state.", "The gap of a halide in r²SCAN+rVV10 is typically 25 to 35% too narrow, by our tests."], "values": {"r²SCAN_gap_without_the_coupling_eV": 4.58, "r²SCAN_gap_with_the_coupling_eV": 4.49, "valence_top_at": "Γ", "conduction_bottom_at": "Γ", "valence_spin_splitting_meV": 0, "valence_spin_splitting_coefficient_α_eV_Å": 0, "conduction_spin_splitting_meV": 0, "conduction_spin_splitting_coefficient_α_eV_Å": 0}, "structure": {"cell": {"a": 6.731, "b": 9.086, "c": 6.907, "beta": 90.28}, "sites": [["Ba", "1a", 0, 0, 0], ["Sr", "2l", 0.5, 0.2653, 0.5], ["Mg", "1b", 0, 0.5, 0], ["Br", "2m", 0.2563, 0, 0.6202], ["Br", "2n", 0.2315, 0.5, 0.6727], ["Br", "4o", 0.2358, 0.2878, 0.143]], "relaxed_in": "r²SCAN+rVV10", "starting_structure": "a calculated one from the Alexandria database"}, "ground_state": {"method": "r²SCAN+rVV10", "program": "dft", "energy_above_hull_meV_per_atom": 92, "magnetic_order": "none"}, "notes_on_the_results": {"notes": ["Without the coupling, neither edge is a threefold level that lies clear of the other bands, so no split-off energy is given."]}, "run_times": {"this_property": ["r²SCAN single point, 2 runs (12 atoms): 14 s (24 k-points) and 31 s (96 k-points) on 4 vCPUs (Intel Xeon).", "r²SCAN single point with band energies (12 atoms, 24 k-points, bands at 68 k-points): 10 s on 16 vCPUs (Intel Xeon).", "r²SCAN single point with band energies (12 atoms, 24 k-points, bands at 27 k-points): 27 s on 4 vCPUs (Intel Xeon).", "r²SCAN+SOC single point with band energies (12 atoms, 24 k-points, with a search for the band edges over many further k-points): 16 s on 16 vCPUs (Intel Xeon).", "Together these used 12 vCPU-minutes."]}}